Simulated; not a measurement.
{"formula": "CaZrTaIr2", "space_group": "I-4m2", "property": "relaxed structure and formation energy", "method": {"name": "r²SCAN", "program": "dft", "known_error": "On alloys and other crystals with few anions or none in our tests, it missed measured formation enthalpies by 0.05 eV per atom and volumes by 1.5% on average. Its competing phases and elements may have used any of our builds. Put on one zero, their energies agreed within 0.13 meV per atom in nine of ten, but about one magnetic run in fifty ended in another state."}, "notes": ["A learned potential took the relaxation's first steps, and DFT finished it. No distortion of lower symmetry was looked for, except any that an order of spins or orbitals brings, so the crystal may be unstable against one.", "The values with spin–orbit coupling rest on a further run, with no atom moved. All the others leave it out.", "The hull is built from a list of measured and predicted phases of these elements, in the same method. Most of those were relaxed by a learned potential and then loosely by DFT, which in a few left the potential's cell as it was.", "In our tests the cohesive energies of 22 transition metals missed by 0.4 eV per atom on average, and a compound carries its elements' errors in proportion.", "The states at the Fermi level are averaged over about 0.1 eV.", "Our list of phases has no other structure of this formula, so none was compared."], "values": {"formation_energy_eV_per_atom": -0.687, "energy_above_hull_meV_per_atom": 10, "cohesive_energy_eV_per_atom": 6.68, "band_gap_eV": 0.0, "states_at_fermi_level_per_eV_per_atom": 0.54, "unenhanced_sommerfeld_coefficient_mJ_per_K2_per_mol_of_atoms": 1.27, "density_g_per_cm3": 10.82, "volume_Å3_per_atom": 21.39, "magnetic_order": "none", "formation_energy_with_spin_orbit_eV_per_atom": -0.691, "band_gap_with_spin_orbit_eV": 0.0, "states_at_fermi_level_with_spin_orbit_per_eV_per_atom": 0.53, "dimensions_of_bonding": 3, "is_polar": false, "nearest_neighbours_Å": {"Ir–Ir": 2.57, "Ta–Ir": 2.63, "Zr–Ir": 2.63, "Ca–Ir": 3.42}, "neighbours": {"Ca": "8 Ir at 3.42 Å, 4 Zr at 3.48 Å and 4 Ta at 3.48 Å", "Zr": "4 Ir at 2.63 Å, 4 Ta at 3.17 Å and 4 Ca at 3.48 Å [distorted cuboctahedron]", "Ta": "4 Ir at 2.63 Å, 4 Zr at 3.17 Å and 4 Ca at 3.48 Å [distorted cuboctahedron]", "Ir": "1 Ir at 2.57 Å, 2 Zr at 2.63 Å, 2 Ta at 2.63 Å and 4 Ca at 3.42 Å"}, "lowest_mixture_of_other_formulas": [{"formula": "ZrIr", "space_group": "Cmcm", "share_of_atoms": 0.4, "formation_energy_eV_per_atom": -0.972, "structure_is_from": "the Materials Project"}, {"formula": "CaTa2Ir2", "space_group": "I4/mmm", "share_of_atoms": 0.385, "formation_energy_eV_per_atom": -0.604, "structure_is_from": "OQMD"}, {"formula": "Ca4Ir", "space_group": "I4_1/amd", "share_of_atoms": 0.154, "formation_energy_eV_per_atom": -0.276, "structure_is_by_analogy": true}, {"formula": "Ta3Ir", "space_group": "Pm-3n", "share_of_atoms": 0.061, "formation_energy_eV_per_atom": -0.542, "structure_is_by_analogy": true}], "energy_above_that_mixture_meV_per_atom": 10}, "structure": {"cell": {"a": 4.483, "c": 10.641}, "sites": [["Ca", "2a", 0, 0, 0], ["Zr", "2c", 0, 0.5, 0.25], ["Ta", "2d", 0, 0.5, 0.75], ["Ir", "4e", 0, 0, 0.3793]], "relaxed_in": "r²SCAN", "before_relaxation": {"source": "a calculated one from the Open Quantum Materials Database", "space_group": "I-4m2", "cell": {"a": 4.499, "c": 10.714}, "sites": [["Ca", "2a", 0, 0, 0], ["Zr", "2c", 0, 0.5, 0.25], ["Ta", "2d", 0, 0.5, 0.75], ["Ir", "4e", 0, 0, 0.3794]]}}, "notes_on_the_results": {"notes": ["The formation energy is relative to fcc Ca, ω-Zr (lower in r²SCAN than its usual form), bcc Ta and fcc Ir.", "No lower state came from starting with parallel or opposed spins."]}, "run_times": {"relaxation_and_ground_state": ["The learned potential PET-MAD, first guess at the structure, which DFT may not use (5 atoms): 13 s on 4 vCPUs (Intel Xeon).", "r²SCAN single point, 8 runs: from 7 s (5 atoms, 75 k-points, spin-polarised) to 25 s (10 atoms, 144 k-points, spin-polarised, light settings) on 4 vCPUs (AMD EPYC), summing to 1.7 min.", "r²SCAN single point (10 atoms, 144 k-points, spin-polarised, light settings): 13 s on 16 vCPUs (AMD EPYC).", "r²SCAN relaxation (5 atoms, 400 k-points, 5 steps): 18 s on 4 vCPUs (AMD EPYC).", "r²SCAN single point with band energies (5 atoms, 400 k-points, bands at 199 k-points): 22 s on 4 vCPUs (AMD EPYC).", "r²SCAN single point with density of states (5 atoms, 243 k-points, 1,944-point k-mesh for the density of states): 18 s on 4 vCPUs (AMD EPYC).", "r²SCAN+SOC single point with density of states (5 atoms, 243 k-points, 1,944-point k-mesh for the density of states): 18 s on 16 vCPUs (AMD EPYC).", "Together these used 20 vCPU-minutes."]}}